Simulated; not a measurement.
{"formula": "V3Rh2Pt3", "space_group": "Immm", "property": "orbital make-up of the electronic states", "method": {"name": "r²SCAN, with Löwdin's projections of the states", "program": "our DFT code", "known_error": "In our tests on 61 crystals, our DFT code and VASP agreed within 0.05 eV on a centre and 1 point on a share nine times in ten, but another choice of orbitals often changes a share by 10 to 60% of itself, and typically moves a centre by 0.1 eV, or by 0.3 for an early metal's d and 0.7 for a metal's p."}, "notes": ["Our DFT code projects the states on free atoms' orbitals, made orthogonal by Löwdin's method, and our own script averages over energy, so counts and shares are approximate.", "A shell's centre is the mean energy of the middle 80% of its filled states, over all its element's atoms, and its marks are the means around their 10% and 90% points. Its count includes its share of the bonds, so a formally empty shell has one too.", "Energies are from the Fermi level, and states are counted down to −12 eV, or −17 for V 3d. A shell may have gaps between its marks, so its centre is a mean and needn't be a level. Weight in a distant band can pull a mark far out, and the centre too.", "Densities of states are of both spins, and are converged to about 5%, except beside narrow peaks and in dips. Those at the Fermi level are averaged over about 0.1 eV, so beside a steep edge they take in its tail.", "The rest of the states lies in shells that aren't named, such as most elements' outer s, or in no orbital, as between the atoms. Most metals' empty p shells aren't projected on, so their neighbours' counts and shares take in part of that weight.", "These states are calculated without spin–orbit coupling, which would split Pt 5d.", "The remaining notes are on the crystal's structure and ground state.", "r²SCAN can give a metal moments that are too large, or that the real one lacks, and can choose the wrong order.", "r²SCAN's large moments on V made several metals' volumes over 5% too large in our tests."], "values": {"filled_shells": {"V 3d": {"electrons_per_atom": 3.8, "centre_eV": -2.15, "lower_mark_eV": -5.4, "upper_mark_eV": -0.4}, "Rh 4d": {"electrons_per_atom": 8.2, "centre_eV": -3.15, "lower_mark_eV": -5.6, "upper_mark_eV": -1.1}, "Pt 5d": {"electrons_per_atom": 8.9, "centre_eV": -4.22, "lower_mark_eV": -6.1, "upper_mark_eV": -1.8}}, "states_at_the_fermi_level_per_eV_per_atom": 0.65, "mean_states_per_eV_per_atom_in_ranges_from_the_fermi_level": {"−1.5 to 0 eV": 0.89, "−0.3 to 0 eV": 0.71, "0 to 0.3 eV": 0.78, "0 to 1.5 eV": 1.1}, "shares_at_the_fermi_level_percent": {"V 3d": 57, "Rh 4d": 18, "Pt 5d": 16, "the rest": 9}, "states_at_the_fermi_level_per_eV_per_atom_of_its_element": {"V 3d": 0.98, "Rh 4d": 0.46, "Pt 5d": 0.27}}, "structure": {"cell": {"a": 3.803, "b": 3.881, "c": 15.369}, "sites": [["V", "2a", 0, 0, 0], ["V", "4j", 0.5, 0, 0.365], ["Rh", "4i", 0, 0, 0.2527], ["Pt", "2c", 0.5, 0.5, 0], ["Pt", "4j", 0.5, 0, 0.1221]], "relaxed_in": "r²SCAN", "starting_structure": "a calculated one from the Alexandria database"}, "ground_state": {"method": "r²SCAN", "program": "our DFT code", "energy_above_hull_meV_per_atom": 34, "magnetic_order": "antiferromagnetic"}, "notes_on_the_results": {"notes": ["Within 1.5 eV of the Fermi level the density of states, per eV and atom and averaged over about 0.1 eV, is highest (1.42) at the upper end of that range. Within 1.5 eV of the Fermi level it is lowest (0.65) at the Fermi level."]}, "run_times": {"this_property": ["Our DFT code, r²SCAN single point with density of states (16 atoms, 245 k-points, 1,404-point k-mesh for the density of states, spin-polarised): 4.3 min on 16 vCPUs (Intel Xeon)."]}}